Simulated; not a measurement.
{"formula": "Np2Sb", "space_group": "P6_3/mmc", "property": "Mössbauer parameters", "of": {"nucleus": "121Sb"}, "method": {"name": "r²SCAN", "program": "dft", "known_error": "In our tests its isomer shifts missed 16 measured ones by 0.5 mm/s on average, and its quadrupole couplings missed 83 measured ones of various elements, three of them Sb's, by 10% in the median."}, "notes": ["The parameters are for atoms at rest. Velocities are for the γ ray of 37.13 keV. The coupling is eQVzz, for the ground level's tabulated quadrupole moment Q of −543 mb (Stone, IAEA, INDC(NDS)-0833, 2021).", "The hyperfine field rests on the calculated magnetic order, leaves out its orbital and dipolar parts, and isn't given as a value. At Sb in Pd₂MnSb it was 15% too large (Phys. Rev. C 13, OSTI 7362589).", "The isomer shift is against InSb, from the density at the nucleus by a straight line that is fitted to the measured shifts of 16 sites. In our tests that line put InSb itself at +0.47 mm/s, and not at zero. How well it ranks similar crystals hasn't been tested.", "Spin–orbit coupling is left out, which can move the gradients at and beside Np and Sb. In our tests it moved some heavy elements' by next to nothing, and Bi's in Bi₂Se₃ by over half.", "The gradients are those of the magnetic state, whose order, uneven filling of the orbitals or slight distortion can give a site a gradient or an asymmetry that the structure's symmetry forbids.", "The remaining notes are on the crystal's structure and ground state.", "A partly filled 5f shell has several states in r²SCAN, and a calculation can end in one that is up to 0.1 eV per atom above the lowest, with another gap and another ranking of the magnetic orders. In our tests, r²SCAN's volumes for metals with moments on uranium, plutonium or americium ran from 6% too small to 15% too large.", "The ground state's moments on neptunium are the spins alone, without the orbital moments that spin–orbit coupling brings. The real moments on neptunium, and their order, may be quite different, and in many such metals they vanish.", "DFT can miss strong correlation in the 5f bands of neptunium, so the real states at the Fermi level may be quite different."], "caution": "The crystal's structure or ground state is in some doubt; see the notes after the results.", "values": {"sites": {"Sb": {"isomer_shift_mm_per_s": 0.05, "quadrupole_coupling_mm_per_s": 8.66, "Vzz_1e21_V_per_m2": -19.7, "asymmetry": 0, "Vzz_axis": "along c", "contact_hyperfine_field_T": null}}}, "structure": {"cell": {"a": 3.593, "c": 11.816}, "sites": [["Np", "4f", "1/3", "2/3", 0.0545], ["Sb", "2b", 0, 0, 0.25]], "relaxed_in": "r²SCAN", "starting_structure": "a guess, made by putting other elements into another crystal's structure, and relaxing or resizing it with learned potentials"}, "ground_state": {"method": "r²SCAN", "program": "dft", "energy_above_hull_meV_per_atom": 372, "magnetic_order": "antiferromagnetic"}, "notes_on_the_results": {"notes": ["At Sb the calculation gives a contact hyperfine field of zero.", "By Löwdin's projections, Sb's valence shell holds 1.42 s and 3.15 p electrons, of which the p orbital along the axis of Vzz holds 1.11 electrons, and the two across it 1.02 each on average. These counts move charge from anions to cations, so they compare only between sites with like neighbours, and to about 0.03 electron. In our tests an imbalance of under 0.2 electron followed the gradient poorly. In a few test crystals an s electron was worth about −19 mm/s of shift, and a p electron +1.", "The remaining notes are on the crystal's structure and ground state.", "Another structure of this formula, one built by analogy in space group C2/m, lies 284 meV per atom below the crystal.", "Only some starts reach its moments, and DFT often gives such a metal moments that the real one lacks, so this one's may not be real.", "Spin–orbit coupling takes the ground state's density of states at the Fermi level from 1.47 to 1.93 per eV per atom. So large a change may come from a sharp peak, and is then unreliable.", "The moments vanish in a run with spin–orbit coupling, so the magnetic order that is given may exist only without it."]}, "run_times": {"this_property": ["r²SCAN single point with electric field gradients, 2 runs (6 atoms, spin-polarised): 3.5 min (3,703 k-points) and 6.9 min (1,800 k-points) on 16 vCPUs (Intel Xeon).", "r²SCAN single point (6 atoms, 980 k-points, spin-polarised): 1.9 min on 4 vCPUs (AMD EPYC).", "Together these used 2.9 vCPU-hours."]}}